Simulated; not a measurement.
{"formula": "Ni2SbAs", "space_group": "Pbcm", "property": "relaxed structure and formation energy", "method": {"name": "r²SCAN", "program": "dft", "known_error": "On compounds other than oxides and halides in our tests, it missed measured formation enthalpies by 0.06 eV per atom and volumes by 1.6% on average. Its competing phases and elements may have used any of our builds. Put on one zero, their energies agreed within 0.13 meV per atom in nine of ten, but about one magnetic run in fifty ended in another state."}, "notes": ["A learned potential took the relaxation's first steps, and DFT finished it. No distortion of lower symmetry was looked for, except any that an order of spins or orbitals brings, so the crystal may be unstable against one.", "The values with spin–orbit coupling rest on a further run, with no atom moved. All the others leave it out.", "The hull is built from a list of measured and predicted phases of these elements, in the same method. Most of those were relaxed by a learned potential and then loosely by DFT, which in a few left the potential's cell as it was.", "In our tests the cohesive energies of 22 transition metals missed by 0.4 eV per atom on average, and a compound carries its elements' errors in proportion.", "The states at the Fermi level are averaged over about 0.1 eV.", "A label such as Ni1 counts that element's sites, in the structure's order.", "Our list of phases has no other structure of this formula, so none was compared."], "structure": {"cell": {"a": 7.504, "b": 6.556, "c": 5.076}, "sites": [["Ni", "4c", 0.1061, 0.25, 0], ["Ni", "4c", 0.6457, 0.25, 0], ["Sb", "4d", 0.3733, 0.0886, 0.25], ["As", "4d", 0.122, 0.5764, 0.25]], "relaxed_in": "r²SCAN", "before_relaxation": {"source": "a calculated one from the Alexandria database", "space_group": "Pbcm", "cell": {"a": 7.562, "b": 6.652, "c": 5.094}, "sites": [["Ni", "4c", 0.1057, 0.25, 0], ["Ni", "4c", 0.6455, 0.25, 0], ["Sb", "4d", 0.3732, 0.0878, 0.25], ["As", "4d", 0.1224, 0.5746, 0.25]]}}, "values": {"formation_energy_eV_per_atom": -0.255, "energy_above_hull_meV_per_atom": 23, "cohesive_energy_eV_per_atom": 3.93, "band_gap_eV": 0.0, "states_at_fermi_level_per_eV_per_atom": 0.46, "unenhanced_sommerfeld_coefficient_mJ_per_K2_per_mol_of_atoms": 1.09, "density_g_per_cm3": 8.35, "volume_Å3_per_atom": 15.61, "magnetic_order": "none", "formation_energy_with_spin_orbit_eV_per_atom": -0.252, "band_gap_with_spin_orbit_eV": 0.0, "states_at_fermi_level_with_spin_orbit_per_eV_per_atom": 0.47, "dimensions_of_bonding": 3, "is_polar": false, "nearest_neighbours_Å": {"Ni–As": 2.42, "Ni–Sb": 2.56}, "neighbours": {"Ni1": "4 As (2 at 2.42 and 2 at 2.49 Å), 2 Ni at 2.54 Å and 2 Sb at 2.60 Å", "Ni2": "2 As at 2.44 Å, 2 Ni at 2.54 Å and 4 Sb (2 at 2.56 and 2 at 2.63 Å)", "Sb": "6 Ni (2 at 2.56, 2 at 2.60 and 2 at 2.63 Å)", "As": "6 Ni (2 at 2.42, 2 at 2.44 and 2 at 2.49 Å) [distorted AsNi₆ trigonal prism]"}, "shortest_distances_of_other_pairs_Å": {"Sb–Sb": 3.3}, "lowest_mixture_of_other_formulas": [{"formula": "NiSb", "space_group": "P6_3/mmc", "share_of_atoms": 0.5, "formation_energy_eV_per_atom": -0.255, "structure_is_from": "the Materials Project"}, {"formula": "Ni11As8", "space_group": "P4_12_12", "share_of_atoms": 0.339, "formation_energy_eV_per_atom": -0.309, "structure_is_from": "the Materials Project"}, {"formula": "NiAs2", "space_group": "Pnnm", "share_of_atoms": 0.161, "formation_energy_eV_per_atom": -0.28, "structure_is_from": "the Materials Project"}], "energy_above_that_mixture_meV_per_atom": 23}, "notes_on_the_results": {"notes": ["Through its 4 As, Ni1 shares edges with 5 Ni, and corners with 10 Ni (Ni–As–Ni 100 to 134°). Through its 2 As, Ni2 shares an edge with 1 Ni, and corners with 8 Ni (Ni–As–Ni 63 to 134°). That count leaves out Sb.", "The formation energy is relative to ferromagnetic fcc Ni, rhombohedral Sb and black As (not its usual form).", "The relaxed crystal is itself among the listed phases, one from Alexandria.", "No lower state came from starting with parallel or opposed spins."]}, "run_times": {"relaxation_and_ground_state": ["The learned potential PET-OMat, first guess at the structure, which DFT may not use (16 atoms): 8 s on 4 vCPUs (Intel Xeon).", "r²SCAN single point, 2 runs (16 atoms): 32 s (144 k-points, light settings) and 51 s (54 k-points, spin-polarised) on 4 vCPUs (Intel Xeon).", "r²SCAN single point, 10 runs (16 atoms): from 12 s to 57 s (both of those: 144 k-points, spin-polarised, light settings) on 16 vCPUs, summing to 4.1 min.", "r²SCAN relaxation (16 atoms, 160 k-points, 5 steps): 11 s on 16 vCPUs (AMD EPYC).", "r²SCAN single point with band energies (16 atoms, 200 k-points, bands at 170 k-points): 16 s on 16 vCPUs (Intel Xeon).", "r²SCAN single point with density of states (16 atoms, 72 k-points, 576-point k-mesh for the density of states): 13 s on 16 vCPUs (AMD EPYC).", "r²SCAN+SOC single point with density of states (16 atoms, 72 k-points, 576-point k-mesh for the density of states): 1.7 min on 16 vCPUs (Intel Xeon).", "Together these used 1.8 vCPU-hours."]}}